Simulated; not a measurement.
{"material": "amorphous SiO₂/largely crystalline HfO₂ with an oxide layer of 75% Cs and 25% Mg", "family": "dipole layers between amorphous silica and largely crystalline hafnia", "design": {"dopant": "Cs", "codopant": "Mg", "share": 25}, "added_cations_1e14_per_cm2": {"Cs": 5.44, "Mg": 1.81}, "method": "Learned potentials made this structure. NEP89 quenched the two films, and PET-MAD relaxed them, and then, with every mass set to 25 u, melted the middle of the stack at 5000 K, held it at 3200 K for 4.5 ps, cooled it to 1400 K in 9 ps and then to 100 K, and relaxed it. r²SCAN at 500 eV (PAW, Γ point, dipole correction) then relaxed it for up to 12 steps, towards 0.12 eV/Å. Atoms tagged 0 stayed where the potentials put them, and those tagged 2 moved as one body. The undoped stacks' and crystalline oxides' values were calculated beforehand in the DFT code, with the same PAW files. A threshold shift is the vacuum step of a blank, which is the same stack with a layer of HfO₂, less this stack's.", "check_against_measurements": "This method missed its check: for six elements, differences between mean shifts were 0.32 V off, where 0.25 was allowed and predicting no change gives 0.44. That supports a large change's direction, and not its size. The other quantities are unchecked. No measured shift was compared for Cs.", "limits": "There is no silicon channel, gate metal or fixed charge, and the layer was put at the interface by hand. The potentials have no explicit long-range electrostatics. PET-MAD's energies favour large dipoles more than r²SCAN's do, so it probably exaggerates differences between layers. The slab's free faces can set its gap. The melt's height is fixed by an assumed volume for each oxide, which the added thickness mostly repeats.", "note": "This is one small glass. Its step scatters from glass to glass by 0.6 to 1.2 V, depending on the layer, so only the mean of many is a prediction. A state's shares are as the DFT code divides it among the atoms, and another division would give other shares.", "zero_of_the_shifts": "The blank only adds HfO₂ to HfO₂, which should shift nothing, yet its vacuum step lies 0.26 ± 0.05 V from that of the stack with no layer, for an unknown cause. So the zero of these shifts is unsure by about that much, and those from the blank were mostly more negative than the measured ones.", "threshold_shift_of_all_cells_V": {"mean": -1.752, "standard_error": 0.116, "cells": 122, "mean_from_the_stack_with_no_layer": -1.481}, "r2SCAN": {"vacuum_step_hafnia_less_silica_eV": 1.164, "slab_gap_eV": 2.934, "highest_filled_state_shares": {"Si": 0.0, "O": 0.96, "Hf": 0.04, "Cs": 0.0, "Mg": 0.0}, "lowest_empty_state_shares": {"Si": 0.29, "O": 0.65, "Hf": 0.0, "Cs": 0.06, "Mg": 0.0}, "threshold_shift_V": -2.79, "largest_force_left_eV_per_angstrom": 0.057, "dopants": {"Cs": {"effective_coordination_number": 5.55, "oxygen_bond_angstrom": 3.037, "share_of_its_oxygens_on_Si": 0.7, "share_of_its_oxygens_on_Hf": 0.4}, "Mg": {"effective_coordination_number": 4.59, "oxygen_bond_angstrom": 2.051, "share_of_its_oxygens_on_Si": 0.22, "share_of_its_oxygens_on_Hf": 0.89}}, "Si_O_Si_bridges": 45, "oxygens_on_one_Si": 6, "O_O_bonds": 0}, "structure_from_the_learned_potentials": {"cell_angstrom": [10.5, 10.5, 30.0], "elements": "Si Si O O Si O O Si O Si Si Si O O O O Si Si O O O O Si O O O O O Si O Si O O O O O Si O Si O Si O O O O O O O O O Si O Si Si Si Si O Si O O O O O Si Si O O O O O O Si O O O O O O Hf O O O O O Hf O O Hf O Hf O O Hf O O O Hf Hf O Hf Hf O O Hf O O O O Hf Hf O Hf Hf Hf O O O O Hf O O O O O O O Hf O Hf Hf O O Hf O O O O Hf Hf Hf O Hf O O O O Cs Mg Cs Cs Cs O Mg Cs O Cs O", "tags": "1001111011100101110100101010010110101001110001111110100011100001001110101122122121122222211111211212222112122221212111122211111121222121212111221111111111111", "positions_angstrom": [[8.546, 2.322, 14.372], [10.06, 7.42, 6.359], [2.42, 7.739, 7.497], [3.417, 8.13, 9.842], [0.951, 2.679, 13.409], [0.711, 3.567, 9.478], [8.956, 4.051, 10.441], [6.4, 3.985, 6.905], [5.735, 10.198, 10.616], [3.19, 0.902, 11.905], [10.347, 3.286, 10.808], [7.18, 6.887, 6.053], [9.618, 8.591, 7.411], [4.008, 10.056, 12.494], [2.889, 2.609, 8.421], [0.135, 9.904, 9.97], [5.018, 3.339, 11.134], [7.498, 4.39, 9.785], [6.654, 5.325, 5.963], [10.356, 1.71, 11.093], [2.307, 5.9, 5.702], [6.117, 7.909, 5.322], [6.946, 6.751, 11.869], [0.992, 3.598, 6.896], [4.104, 4.237, 10.108], [8.722, 7.001, 5.493], [9.255, 10.025, 12.234], [6.251, 1.048, 8.469], [8.091, 9.01, 7.776], [7.662, 3.172, 13.263], [3.432, 8.661, 8.348], [2.279, 0.573, 10.644], [2.196, 1.624, 12.995], [0.709, 1.144, 8.343], [7.153, 5.886, 10.457], [4.889, 4.062, 7.475], [8.2, 9.168, 13.147], [2.571, 5.163, 8.176], [4.986, 8.916, 5.947], [6.089, 4.17, 15.161], [1.538, 0.092, 9.301], [8.172, 0.968, 10.331], [0.806, 8.001, 5.455], [0.138, 6.085, 7.12], [6.625, 2.439, 6.324], [6.651, 9.742, 13.031], [6.454, 3.296, 10.383], [8.643, 9.01, 14.664], [4.352, 1.91, 11.4], [5.152, 4.018, 12.59], [6.443, 4.224, 13.642], [2.778, 10.134, 8.34], [9.58, 0.324, 10.881], [1.266, 2.675, 8.23], [3.678, 4.028, 8.542], [6.469, 0.862, 6.844], [8.185, 7.746, 12.24], [5.454, 9.402, 11.982], [10.018, 1.932, 13.724], [7.447, 4.266, 8.105], [7.717, 10.283, 6.788], [4.834, 8.659, 7.553], [3.55, 8.438, 5.26], [6.917, 0.199, 9.681], [1.484, 5.181, 6.95], [7.299, 7.582, 7.538], [6.889, 5.738, 13.122], [7.741, 9.334, 9.287], [0.644, 3.784, 12.154], [5.354, 0.035, 5.92], [5.611, 7.751, 11.817], [2.321, 7.546, 5.882], [2.546, 0.88, 21.165], [9.419, 1.23, 17.063], [3.682, 4.366, 24.688], [6.127, 7.86, 24.736], [7.535, 2.71, 19.003], [6.447, 6.108, 22.924], [7.564, 0.861, 23.204], [10.294, 7.755, 20.375], [3.726, 6.105, 22.728], [1.554, 1.437, 16.779], [2.29, 9.915, 18.822], [8.981, 9.608, 22.727], [7.564, 4.36, 23.21], [8.935, 7.861, 24.685], [3.681, 0.861, 24.679], [2.315, 7.858, 23.206], [6.122, 0.856, 24.729], [1.322, 4.268, 19.203], [4.834, 1.146, 20.023], [7.792, 0.952, 21.058], [9.293, 9.42, 20.691], [4.926, 4.175, 20.427], [8.928, 0.863, 24.68], [8.002, 6.088, 18.992], [9.126, 6.143, 20.649], [10.229, 6.108, 24.313], [8.897, 3.345, 15.63], [2.315, 4.36, 23.21], [4.98, 9.606, 24.308], [6.446, 2.611, 22.922], [1.201, 9.609, 22.926], [6.614, 0.604, 19.392], [2.562, 5.852, 18.984], [6.126, 4.356, 24.74], [10.262, 4.471, 20.492], [8.974, 2.614, 22.728], [4.978, 6.107, 24.316], [2.312, 0.86, 23.208], [3.725, 2.616, 22.729], [0.256, 2.9, 16.523], [7.567, 7.858, 23.209], [3.661, 2.642, 20.617], [1.196, 6.108, 22.919], [10.217, 0.616, 20.174], [2.993, 7.893, 20.997], [0.767, 4.658, 17.273], [9.071, 2.643, 20.392], [8.933, 4.366, 24.686], [3.728, 9.606, 22.723], [1.195, 2.609, 22.918], [5.384, 6.462, 19.354], [6.74, 0.653, 17.402], [7.852, 4.34, 21.124], [7.737, 7.824, 21.063], [3.517, 9.771, 20.363], [1.33, 3.45, 14.747], [10.228, 9.608, 24.315], [3.778, 6.007, 20.502], [0.877, 7.856, 24.736], [0.871, 0.86, 24.737], [4.977, 2.609, 24.315], [8.04, 9.597, 19.156], [0.876, 4.356, 24.736], [10.461, 2.656, 18.753], [3.684, 7.859, 24.678], [6.809, 7.847, 18.997], [10.226, 2.609, 24.313], [8.353, 9.954, 16.552], [5.416, 9.298, 19.547], [0.594, 0.471, 18.27], [6.451, 9.607, 22.916], [8.974, 6.111, 22.727], [2.437, 4.373, 21.121], [7.148, 8.344, 17.098], [3.041, 6.383, 11.984], [7.753, 2.29, 17.001], [8.619, 6.213, 15.852], [3.742, 4.372, 16.562], [1.696, 7.603, 17.054], [10.122, 9.402, 17.409], [6.611, 4.669, 19.655], [10.451, 7.007, 10.04], [2.67, 2.86, 18.935], [4.212, 0.436, 15.919], [7.775, 1.088, 15.025]]}, "structure_after_r2SCAN": {"cell_angstrom": [10.5, 10.5, 30.0], "elements": "Si Si O O Si O O Si O Si Si Si O O O O Si Si O O O O Si O O O O O Si O Si O O O O O Si O Si O Si O O O O O O O O O Si O Si Si Si Si O Si O O O O O Si Si O O O O O O Si O O O O O O Hf O O O O O Hf O O Hf O Hf O O Hf O O O Hf Hf O Hf Hf O O Hf O O O O Hf Hf O Hf Hf Hf O O O O Hf O O O O O O O Hf O Hf Hf O O Hf O O O O Hf Hf Hf O Hf O O O O Cs Mg Cs Cs Cs O Mg Cs O Cs O", "tags": "1001111011100101110100101010010110101001110001111110100011100001001110101122122121122222211111211212222112122221212111122211111121222121212111221111111111111", "positions_angstrom": [[8.732, 2.532, 14.083], [10.06, 7.42, 6.359], [2.42, 7.739, 7.497], [3.4, 8.122, 9.831], [1.124, 2.928, 13.289], [0.687, 3.625, 9.39], [8.976, 4.131, 10.383], [6.4, 3.985, 6.905], [5.749, 10.199, 10.604], [3.245, 0.974, 11.868], [10.359, 3.357, 10.738], [7.18, 6.887, 6.053], [9.618, 8.591, 7.411], [4.032, 10.13, 12.49], [2.889, 2.609, 8.421], [0.148, 9.921, 9.948], [5.05, 3.366, 11.108], [7.5, 4.443, 9.785], [6.654, 5.325, 5.963], [10.364, 1.781, 10.988], [2.307, 5.9, 5.702], [6.117, 7.909, 5.322], [6.937, 6.812, 11.896], [0.992, 3.598, 6.896], [4.114, 4.268, 10.096], [8.722, 7.001, 5.493], [9.266, 10.085, 12.155], [6.251, 1.048, 8.469], [8.091, 9.01, 7.776], [7.767, 3.295, 12.962], [3.432, 8.661, 8.348], [2.286, 0.573, 10.658], [2.335, 1.831, 12.913], [0.709, 1.144, 8.343], [7.146, 5.928, 10.482], [4.889, 4.062, 7.475], [8.236, 9.268, 13.129], [2.571, 5.163, 8.176], [4.986, 8.916, 5.947], [6.301, 3.983, 15.104], [1.551, 0.102, 9.311], [8.188, 1.01, 10.258], [0.806, 8.001, 5.455], [0.138, 6.085, 7.12], [6.625, 2.439, 6.324], [6.68, 9.813, 13.011], [6.469, 3.332, 10.34], [8.781, 9.189, 14.598], [4.414, 1.915, 11.268], [5.188, 3.997, 12.583], [6.54, 4.215, 13.561], [2.778, 10.134, 8.34], [9.598, 0.386, 10.824], [1.266, 2.675, 8.23], [3.678, 4.028, 8.542], [6.469, 0.862, 6.844], [8.18, 7.802, 12.256], [5.471, 9.454, 12.001], [10.23, 2.121, 13.548], [7.447, 4.266, 8.105], [7.717, 10.283, 6.788], [4.834, 8.659, 7.553], [3.55, 8.438, 5.26], [6.926, 0.208, 9.68], [1.484, 5.181, 6.95], [7.299, 7.582, 7.538], [6.817, 5.801, 13.149], [7.743, 9.337, 9.28], [0.749, 3.927, 11.968], [5.354, 0.035, 5.92], [5.6, 7.804, 11.835], [2.321, 7.546, 5.882], [2.565, 1.56, 20.748], [9.361, 1.824, 16.844], [3.697, 5.046, 24.287], [6.142, 8.541, 24.335], [7.539, 3.387, 18.593], [6.462, 6.789, 22.523], [7.579, 1.541, 22.803], [10.285, 8.418, 19.998], [3.741, 6.786, 22.327], [1.526, 1.95, 16.447], [2.357, 10.508, 18.427], [8.996, 10.288, 22.326], [7.58, 5.04, 22.809], [8.95, 8.541, 24.284], [3.696, 1.542, 24.278], [2.33, 8.538, 22.804], [6.137, 1.536, 24.328], [1.335, 4.956, 18.814], [4.813, 1.853, 19.514], [7.801, 1.626, 20.646], [9.271, 10.07, 20.299], [4.916, 4.856, 20.024], [8.944, 1.543, 24.279], [7.966, 6.744, 18.633], [9.125, 6.81, 20.267], [10.244, 6.788, 23.912], [9.015, 3.728, 15.171], [2.331, 5.04, 22.809], [4.995, 10.287, 23.906], [6.461, 3.291, 22.52], [1.216, 10.289, 22.525], [6.612, 1.292, 19.0], [2.552, 6.545, 18.561], [6.141, 5.036, 24.338], [10.25, 5.156, 20.07], [8.989, 3.294, 22.326], [4.993, 6.787, 23.914], [2.327, 1.541, 22.807], [3.74, 3.297, 22.328], [0.248, 3.422, 16.289], [7.582, 8.538, 22.808], [3.662, 3.315, 20.205], [1.212, 6.788, 22.518], [10.252, 1.229, 19.854], [2.985, 8.562, 20.611], [0.733, 5.271, 16.882], [9.064, 3.318, 20.009], [8.948, 5.046, 24.284], [3.744, 10.286, 22.322], [1.21, 3.289, 22.517], [5.328, 7.135, 18.946], [6.696, 1.27, 17.02], [7.857, 4.999, 20.722], [7.729, 8.508, 20.66], [3.541, 10.429, 20.012], [1.479, 3.878, 14.493], [10.243, 10.288, 23.914], [3.746, 6.683, 20.111], [0.892, 8.537, 24.334], [0.886, 1.541, 24.336], [4.992, 3.289, 23.913], [8.041, 10.261, 18.704], [0.891, 5.037, 24.335], [10.53, 3.273, 18.434], [3.7, 8.54, 24.277], [6.754, 8.491, 18.674], [10.242, 3.29, 23.911], [8.36, 10.478, 16.377], [5.433, 9.986, 19.246], [0.625, 1.022, 17.985], [6.466, 10.288, 22.515], [8.99, 6.791, 22.326], [2.426, 5.048, 20.702], [7.037, 8.918, 16.767], [3.044, 6.394, 12.061], [7.605, 2.924, 16.54], [8.575, 6.588, 15.808], [3.85, 4.99, 16.273], [1.663, 8.196, 16.56], [10.179, 9.956, 17.155], [6.61, 5.3, 19.265], [10.473, 7.022, 10.109], [2.708, 3.574, 18.494], [4.116, 0.804, 15.947], [7.976, 1.274, 14.673]]}, "run_times": ["melt and quench of 2 cells with the learned potential PET-MAD, 64 runs (157 atoms): 2,923 to 5,324 s each on 4 vCPUs (AMD EPYC, Intel Xeon).", "r²SCAN relaxation, 126 runs (157 atoms): 111 to 1,093 s each on 16 vCPUs (AMD EPYC, Intel Xeon).", "HSE06 single point, 4 runs (157 atoms): 379 to 848 s each on 16 vCPUs (AMD EPYC, Intel Xeon)."]}